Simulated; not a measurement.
{"formula": "LaPu2I6", "space_group": "C2/m", "property": "Bader charges", "method": {"name": "r²SCAN+rVV10, with Bader's analysis of the density", "program": "our DFT code", "known_error": "In our tests on over 100 crystals, our DFT code's and VASP's mean charges of an element differed by 0.01 e in the median, and by about 0.3 e at most, in perchlorates, where our DFT code's match a calculation with all the electrons."}, "notes": ["A Bader charge is not an oxidation state: in a salt it's usually smaller, and in an alloy it also counts how the atoms share the space.", "Our own script averages the atoms' charges, and gives any maximum of the density on a bond between two like atoms of a non-metal or metalloid to those atoms.", "Electrons between the atoms, as in an electride, count as an atom's unless the density has a maximum there.", "The values leave out spin–orbit coupling.", "The remaining notes are on the crystal's structure and ground state.", "A partly filled 5f shell has several states in r²SCAN, and a calculation can end in one that is up to 0.1 eV per atom above the lowest, with another gap and another ranking of the magnetic orders. In our tests, r²SCAN's volumes for metals with moments on plutonium ran from 6% too small to 10% too large.", "The ground state's moments on plutonium are the spins alone, without the orbital moments that spin–orbit coupling brings. The real moments on plutonium, and their order, may be quite different, and in many such metals they vanish.", "DFT can miss strong correlation in the 5f bands of plutonium, so the real states at the Fermi level may be quite different.", "Without a U, r²SCAN+rVV10 can turn an insulating oxide or halide with moments into a metal.", "r²SCAN+rVV10 can give a metal moments that are too large, or that the real one lacks, and can choose the wrong order."], "caution": "The crystal's structure or ground state is in some doubt; see the notes after the results.", "values": {"mean_charges_e": {"La": 1.63, "Pu": 1.24, "I": -0.68}, "mean_basin_volumes_Å3": {"La": 24.6, "Pu": 25.6, "I": 46.1}}, "structure": {"cell": {"a": 16.849, "b": 4.172, "c": 10.533, "beta": 107.76}, "sites": [["La", "2a", 0, 0, 0], ["Pu", "4i", 0.3169, 0, 0.6396], ["I", "4i", 0.0309, 0, 0.3148], ["I", "4i", 0.3215, 0, 0.3426], ["I", "4i", 0.3491, 0, 0.9645]], "relaxed_in": "r²SCAN+rVV10", "starting_structure": "a calculated one from the Alexandria database"}, "ground_state": {"method": "r²SCAN+rVV10", "program": "our DFT code", "energy_above_hull_meV_per_atom": 46, "magnetic_order": "ferromagnetic", "kind_of_order_is_decided_in_this_method": false}, "notes_on_the_results": {"notes": ["The remaining notes are on the crystal's structure and ground state.", "The crystal's relaxation moved far from the starting structure.", "The magnetic order is undecided, since the lowest states are too close to rank with confidence."]}, "run_times": {"this_property": ["Our DFT code, r²SCAN+rVV10 single point with Bader charges (9 atoms, 288 k-points, spin-polarised): 4.7 min on 16 vCPUs (Intel Xeon)."]}}